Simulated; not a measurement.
{"formula": "Bi2CoAlO6", "space_group": "R3", "property": "surface energy and band edges", "of": {"face": "(1 1 -2 3)", "terminations": ["BiO2, with Co at 0.42 Å beneath it as cut", "O, with Al at 0.56 Å beneath it as cut"]}, "method": {"name": "r²SCAN+U (U = 2.3 eV on Co) on a slab", "program": "dft"}, "notes": ["The cut parts a slightly buckled plane of atoms, and a face that ends in the whole plane can have very different values.", "The slab's two sides differ, so its energy and stress are their means, and any pair of numbers is in the order of the terminations.", "With a U, the d or f electrons at a face may have several states, and no other was sought.", "The slab is bare and stoichiometric. A learned potential (PET-OMat) chose its cut.", "The values leave out spin–orbit coupling.", "The remaining notes are on the crystal's structure and ground state.", "In a compound of low-spin Fe, Co or Ni without moments, the gap in r²SCAN+U can be too wide as well as too narrow."], "caution": "Some of these results are doubtful; see the notes after them.", "values": {"mean_surface_energy_J_per_m2": null, "ionisation_energy_eV": null, "electron_affinity_eV": null}, "structure": {"cell": {"a": 5.378, "c": 13.248}, "sites": [["Bi", "3a", 0, 0, 0], ["Bi", "3a", 0, 0, 0.4981], ["Al", "3a", 0, 0, 0.2277], ["Co", "3a", 0, 0, 0.723], ["O", "9b", 0.1233, 0.3438, 0.2986], ["O", "9b", 0.1236, 0.7761, 0.7988]], "relaxed_in": "r²SCAN+U (U = 2.3 eV on Co)", "starting_structure": "a guess, made by putting other elements into a known structure and scaling its cell", "slab": {"atoms": 80, "thickness_A": 18.4, "surface_cell": {"a": 5.4, "b": 9.31, "gamma": 73.3}}}, "ground_state": {"method": "r²SCAN+U", "program": "dft", "energy_above_hull_meV_per_atom": 89, "magnetic_order": "none"}, "notes_on_the_results": {"notes": ["As cut, the slab has an electric field inside, from a polar cut or from charge that passes between its sides, and it wasn't relaxed. Another termination of this face needn't have one. Such a field tilts a slab's levels, and makes its energy depend on its thickness. So its figures are unreliable, and none is given as a value.", "The cut breaks 10.4 Bi–O (2.34 to 2.47 Å), 6.2 Co–O (1.92 to 1.95 Å) and 4.2 Al–O (1.88 Å) bonds per nm², besides 10.4 Bi–O (2.99 Å) contacts, for the two new faces together."], "on_the_method": {"known_error": "None applies, since it gives no value."}}, "run_times": {"this_property": ["The learned potential PET-OMat, first guess at the structure, which DFT may not use (10 atoms): 8 s on 4 vCPUs (Intel Xeon).", "The learned potential PET-OMat, screening and relaxations of candidate slabs, 5 runs (at most 128 atoms): from 80 s (1 face) to 8.1 min (13 faces) on 16 vCPUs, summing to 15 min.", "r²SCAN+U single point, 23 runs: from 16 s (20 atoms, 72 k-points) to 16 min (160 atoms, 44 k-points, cell with vacuum) on 16 vCPUs, summing to 74 min.", "r²SCAN+U single point, 5 runs (10 atoms): from 16 s (96 k-points) to 24 s (112 k-points) on 4 vCPUs (Intel Xeon), summing to 1.7 min.", "r²SCAN+U relaxation in a fixed cell, 2 runs (cell with vacuum): 54 s (60 atoms, 6 k-points, 8 steps) and 4.2 min (100 atoms, 15 k-points, 7 steps) on 16 vCPUs (Intel Xeon).", "r²SCAN+U single point with band energies (100 atoms, 24 k-points, bands at 22 k-points, cell with vacuum): 7.3 min on 16 vCPUs (Intel Xeon).", "r²SCAN+U single point with band energies, 2 runs (10 atoms, bands at 1 k-point): 8 s (4×4×4 k-mesh) and 14 s (98 k-points) on 4 vCPUs (Intel Xeon).", "HSE06 single point with band energies (10 atoms, 98 k-points, bands at 3 k-points): 24 s on 16 vCPUs (Intel Xeon).", "HSE06 single point (60 atoms, 6 k-points, cell with vacuum): 3.5 min on 16 vCPUs (Intel Xeon).", "Together these used 28 vCPU-hours.", "These runs were for 7 cuts of its faces together."]}}